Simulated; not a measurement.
{"formula": "C17H17N3O", "space_group": "P2_1", "property": "electric field gradients and quadrupole couplings", "method": {"name": "r²SCAN+rVV10", "program": "dft", "known_error": "In our tests on 74 crystals, 83 quadrupole couplings of various elements lay typically 10% from the measured ones, and within 25% four times in five, though small ones can be far off."}, "notes": ["The gradients are for atoms at rest. Vzz is the tensor's principal value of largest size. A coupling is the size of eQVzz/h, for the isotope's tabulated quadrupole moment Q (Stone, IAEA, INDC(NDS)-0833, 2021). A site's number counts its element's sites in the structure's order.", "Our tests had no ²H, and no ¹⁴N in a molecule. Where water or a CH₃, NH₃ or NH₄ group turns, a measured coupling is an average, and can be far smaller.", "The remaining notes are on the crystal's structure and ground state.", "In a crystal of molecules, the gap in r²SCAN+rVV10 was typically 35 to 45% narrower than by G₀W₀ in our tests."], "caution": "Some of these results are doubtful; see the notes after them.", "values": {"sites": {"C1": {"Vzz_1e21_V_per_m2": 2.38, "asymmetry": 0.23}, "C2": {"Vzz_1e21_V_per_m2": -2.66, "asymmetry": 0.07}, "C3": {"Vzz_1e21_V_per_m2": -1.99, "asymmetry": 0.47}, "C4": {"Vzz_1e21_V_per_m2": -3.56, "asymmetry": 0.83}, "C5": {"Vzz_1e21_V_per_m2": 1.78, "asymmetry": 0.38}, "C6": {"Vzz_1e21_V_per_m2": 2.49, "asymmetry": 0.29}, "C7": {"Vzz_1e21_V_per_m2": 2.92, "asymmetry": 0.12}, "C8": {"Vzz_1e21_V_per_m2": 1.9, "asymmetry": 0.93}, "C9": {"Vzz_1e21_V_per_m2": 2.75, "asymmetry": 0.24}, "C10": {"Vzz_1e21_V_per_m2": 0.61, "asymmetry": 0.6}, "C11": {"Vzz_1e21_V_per_m2": 2.87, "asymmetry": 0.11}, "C12": {"Vzz_1e21_V_per_m2": 4.19, "asymmetry": 0.19}, "C13": {"Vzz_1e21_V_per_m2": 2.87, "asymmetry": 0.27}, "C14": {"Vzz_1e21_V_per_m2": 0.64, "asymmetry": 0.78}, "C15": {"Vzz_1e21_V_per_m2": 2.88, "asymmetry": 0.25}, "C16": {"Vzz_1e21_V_per_m2": 0.46, "asymmetry": 0.95}, "C17": {"Vzz_1e21_V_per_m2": 2.93, "asymmetry": 0.09}, "H1": {"Vzz_1e21_V_per_m2": 2.58, "asymmetry": 0.03, "isotope": "2H", "quadrupole_coupling_size_MHz": 0.179, "highest_NQR_line_MHz": 0.135}, "H2": {"Vzz_1e21_V_per_m2": 2.85, "asymmetry": 0.06, "isotope": "2H", "quadrupole_coupling_size_MHz": 0.197, "highest_NQR_line_MHz": 0.151}, "H3": {"Vzz_1e21_V_per_m2": 2.76, "asymmetry": 0.07, "isotope": "2H", "quadrupole_coupling_size_MHz": 0.191, "highest_NQR_line_MHz": 0.146}, "H4": {"Vzz_1e21_V_per_m2": 2.8, "asymmetry": 0.04, "isotope": "2H", "quadrupole_coupling_size_MHz": 0.193, "highest_NQR_line_MHz": 0.147}, "H5": {"Vzz_1e21_V_per_m2": 2.86, "asymmetry": 0.09, "isotope": "2H", "quadrupole_coupling_size_MHz": 0.198, "highest_NQR_line_MHz": 0.153}, "H6": {"Vzz_1e21_V_per_m2": 2.93, "asymmetry": 0.06, "isotope": "2H", "quadrupole_coupling_size_MHz": 0.202, "highest_NQR_line_MHz": 0.155}, "H7": {"Vzz_1e21_V_per_m2": 2.76, "asymmetry": 0.03, "isotope": "2H", "quadrupole_coupling_size_MHz": 0.19, "highest_NQR_line_MHz": 0.144}, "H8": {"Vzz_1e21_V_per_m2": 2.79, "asymmetry": 0.03, "isotope": "2H", "quadrupole_coupling_size_MHz": 0.193, "highest_NQR_line_MHz": 0.146}, "H9": {"Vzz_1e21_V_per_m2": 2.74, "asymmetry": 0.06, "isotope": "2H", "quadrupole_coupling_size_MHz": 0.19, "highest_NQR_line_MHz": 0.145}, "H10": {"Vzz_1e21_V_per_m2": 2.62, "asymmetry": 0.08, "isotope": "2H", "quadrupole_coupling_size_MHz": 0.181, "highest_NQR_line_MHz": 0.14}, "H11": {"Vzz_1e21_V_per_m2": 2.73, "asymmetry": 0.02, "isotope": "2H", "quadrupole_coupling_size_MHz": 0.189, "highest_NQR_line_MHz": 0.143}, "H12": {"Vzz_1e21_V_per_m2": 2.73, "asymmetry": 0.04, "isotope": "2H", "quadrupole_coupling_size_MHz": 0.188, "highest_NQR_line_MHz": 0.143}, "H13": {"Vzz_1e21_V_per_m2": 2.83, "asymmetry": 0.04, "isotope": "2H", "quadrupole_coupling_size_MHz": 0.196, "highest_NQR_line_MHz": 0.149}, "H14": {"Vzz_1e21_V_per_m2": 2.74, "asymmetry": 0.02, "isotope": "2H", "quadrupole_coupling_size_MHz": 0.189, "highest_NQR_line_MHz": 0.143}, "H15": {"Vzz_1e21_V_per_m2": 2.89, "asymmetry": 0.06, "isotope": "2H", "quadrupole_coupling_size_MHz": 0.2, "highest_NQR_line_MHz": 0.153}, "H16": {"Vzz_1e21_V_per_m2": 2.76, "asymmetry": 0.05, "isotope": "2H", "quadrupole_coupling_size_MHz": 0.191, "highest_NQR_line_MHz": 0.146}, "H17": {"Vzz_1e21_V_per_m2": 2.73, "asymmetry": 0.03, "isotope": "2H", "quadrupole_coupling_size_MHz": 0.189, "highest_NQR_line_MHz": 0.143}, "O": {"Vzz_1e21_V_per_m2": -18.2, "asymmetry": 0.94, "isotope": "17O", "quadrupole_coupling_size_MHz": 11.3, "highest_NQR_line_MHz": 3.01}, "N1": {"Vzz_1e21_V_per_m2": -6.89, "asymmetry": 0.45, "Vzz_axis": "at 88° to its shortest bond (to N)", "isotope": "14N", "quadrupole_coupling_size_MHz": 3.41, "highest_NQR_line_MHz": 2.93}, "N2": {"Vzz_1e21_V_per_m2": -8.87, "asymmetry": 0.29, "Vzz_axis": "at 65° to its shortest bond (to N)", "isotope": "14N", "quadrupole_coupling_size_MHz": 4.39, "highest_NQR_line_MHz": 3.6}, "N3": {"Vzz_1e21_V_per_m2": -9.41, "asymmetry": 0.62, "Vzz_axis": "at 46° to its shortest bond (to N)", "isotope": "14N", "quadrupole_coupling_size_MHz": 4.65, "highest_NQR_line_MHz": 4.21}}}, "structure": {"cell": {"a": 8.699, "b": 8.017, "c": 9.721, "beta": 97.24}, "sites": [["C", "2a", -0.0026, 0, 0.4013], ["C", "2a", 0.0058, 0.8124, 0.2062], ["C", "2a", 0.0717, 0.9409, 0.2917], ["C", "2a", 0.1071, 0.6518, 0.012], ["C", "2a", 0.1367, 0.2415, 0.776], ["C", "2a", 0.1412, 0.4273, 0.5762], ["C", "2a", 0.1536, 0.8069, 0.7979], ["C", "2a", 0.2069, 0.6921, 0.9005], ["C", "2a", 0.2102, 0.3004, 0.6671], ["C", "2a", 0.2185, 0.4779, 0.4534], ["C", "2a", 0.2413, 0.8419, 0.6919], ["C", "2a", 0.309, 0.4854, 0.1251], ["C", "2a", 0.3476, 0.6099, 0.897], ["C", "2a", 0.3653, 0.2318, 0.6446], ["C", "2a", 0.3835, 0.7633, 0.6892], ["C", "2a", 0.4009, 0.4793, 1.0031], ["C", "2a", 0.4357, 0.6477, 0.7905], ["H", "2a", 0.0142, 0.1396, 0.0327], ["H", "2a", 0.0468, 0.1008, 0.4672], ["H", "2a", 0.0426, 0.8676, 0.8016], ["H", "2a", 0.1561, 0.58, 0.3971], ["H", "2a", 0.1888, 0.1441, 0.8438], ["H", "2a", 0.1985, 0.9292, 0.6114], ["H", "2a", 0.2215, 0.3727, 0.382], ["H", "2a", 0.3384, 0.5172, 0.4832], ["H", "2a", 0.3218, 0.3706, 0.1851], ["H", "2a", 0.3454, 0.5904, 0.1939], ["H", "2a", 0.3622, 0.1746, 0.5419], ["H", "2a", 0.3883, 0.3561, 0.954], ["H", "2a", 0.4034, 0.1372, 0.7219], ["H", "2a", 0.4529, 0.3306, 0.6512], ["H", "2a", 0.4532, 0.7918, 0.6071], ["H", "2a", 0.4538, 0.0861, 0.2122], ["H", "2a", 0.4752, 0.9928, 0.9613], ["O", "2a", 0.1459, 0.4996, 0.0793], ["N", "2a", 0.1097, 0.7871, 0.1142], ["N", "2a", 0.2095, 0.9859, 0.2473], ["N", "2a", 0.2318, 0.8927, 0.1423]], "relaxed_in": "r²SCAN+rVV10", "starting_structure": "a measured one from the Crystallography Open Database"}, "ground_state": {"method": "r²SCAN+rVV10", "program": "dft", "energy_above_hull_meV_per_atom": 202, "magnetic_order": "none"}, "notes_on_the_results": {"notes": ["By Löwdin's projections, N1's p orbital along the axis of Vzz holds 1.49 electrons, and the two across it 1.14 each on average; N2's p orbital along the axis of Vzz holds 1.55 electrons, and the two across it 1.11 each on average; N3's p orbital along the axis of Vzz holds 1.47 electrons, and the two across it 1.06 each on average. These counts move charge from anions to cations, so they compare only between sites with like neighbours, and to about 0.03 electron. In our tests such counts followed large changes of a gradient, but not always those of about 10%.", "Where the asymmetry is near 1, Vzz's sign and axis say little."]}, "run_times": {"this_property": ["r²SCAN+rVV10 single point with electric field gradients (76 atoms, 60 k-points): 32 s on 16 vCPUs (AMD EPYC).", "r²SCAN+rVV10 single point (76 atoms, 60 k-points): 83 s on 16 vCPUs (Intel Xeon).", "Together these used 31 vCPU-minutes."]}}